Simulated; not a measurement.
{"formula": "NaAgBe2F6", "space_group": "C2/c", "property": "effective masses", "method": {"name": "r²SCAN without spin–orbit coupling or phonons, as the bare bands' conductivity masses, averaged over each edge's carriers at 300 K", "program": "The DFT code and BoltzTraP2 26.3.1", "known_error": "We have no test on bands as narrow as its holes', whose masses depend strongly on the functional, and whose real carriers often hop as small polarons, while in our tests the electrons' masses of 12 semiconductors were 8% off HSE06's."}, "notes": ["A carrier's mass is the harmonic mean over directions.", "The distance to the next band is the least at one k-point, among the states within 0.1 eV of the edge.", "A density-of-states mass gives the effective density of states at 300 K, and can lie under the conductivity mass where a band isn't parabolic.", "Values are capped at 50 mₑ. A heavier mass is only rough, and the interpolation's noise can make it far too light.", "Coordinates of k are in the reciprocal axes of the conventional cell.", "The remaining notes are on the crystal's structure and ground state.", "r²SCAN puts Cu's and Ag's filled d levels too high, so such a compound's gap is typically 1 to 2 eV too narrow, and can close."], "caution": "Some of these results are doubtful; see the notes after them.", "structure": {"cell": {"a": 9.844, "b": 9.531, "c": 5.083, "beta": 102.51}, "sites": [["Na", "4e", 0, 0.1012, 0.25], ["Ag", "4e", 0, 0.6929, 0.25], ["Be", "8f", 0.2125, 0.4148, 0.2627], ["F", "8f", 0.13, 0.0857, 0.6705], ["F", "8f", 0.1433, 0.2746, 0.1888], ["F", "8f", 0.1574, 0.4815, 0.5102]], "relaxed_in": "r²SCAN", "starting_structure": "a calculated one from the Alexandria database"}, "values": {"electron_mass_mₑ": 0.68, "electron_masses_by_direction_mₑ": {"at 15° from the normal to the ab plane": 0.62, "along b": 0.71, "at 15° from a": 0.72}, "electron_density_of_states_mass_mₑ": 0.68, "effective_density_of_conduction_states_at_300_K_per_cm3": 1.4e+19, "conduction_bottom_at": "Γ", "distance_to_the_next_conduction_band_eV": 1.94, "hole_mass_mₑ": 43, "hole_masses_by_direction_mₑ": {"at 9° from the normal to the ab plane": 22, "at 9° from a": 48, "along b": "over 50"}, "hole_density_of_states_mass_mₑ": 30, "effective_density_of_valence_states_at_300_K_per_cm3": 4.1e+21, "valence_top_at": "Γ", "distance_to_the_next_valence_band_eV": 0.0}, "ground_state": {"method": "r²SCAN", "program": "dft", "energy_above_hull_meV_per_atom": 2, "magnetic_order": "none"}, "notes_on_the_results": {"notes": ["Holes, whose edge lies at Γ: 21.5 mₑ at 9° from the normal to the ab plane, 47.5 at 9° from a and 580 along b, with a harmonic mean of 43.3. Their density-of-states mass, with all bands and valleys, is 30.0 mₑ. At the edge's own wavevector, the next band lies 0.06 eV lower. Among the states within 0.1 eV of the edge, that vertical distance falls to zero.", "With spin–orbit coupling the valence top is at a point near k = (0, 0.33, 0), so the holes' masses may differ from these.", "The interpolation failed our checks on a uniform k-mesh of 252 points, so these masses are from one of 600, with any finer points near the band edges."]}, "run_times": {"this_property": ["r²SCAN single point with band energies, 10 runs (20 atoms, 40 k-points): from 8 s (bands at 76 k-points) to 25 s (bands at 384 k-points) on 16 vCPUs, summing to 2.7 min.", "r²SCAN single point with band energies, 2 runs (20 atoms, 40 k-points, bands at 1 k-point): 9 to 14 s each on 4 vCPUs (Intel Xeon).", "BoltzTraP2, band interpolation and Boltzmann transport, 2 runs (20 atoms, 5 bands): 5 s (301 irreducible k-points) and 19 s (1,055 irreducible k-points) on 4 vCPUs (Intel Xeon).", "Together these used 46 vCPU-minutes."]}}